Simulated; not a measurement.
{"series": "Fluorite oxides with 2 Cd on cation sites and 2 anion vacancies, in a cell of 32 formula units, stress-free", "what_changes": "the host", "about": "These values are gathered from the members' own records, and the series may have further members that aren't given here. A pair of members is compared in the methods that have both. The methods disagree on it if two put it in opposite orders, each by more than any stated margin, and it's otherwise too close to tell if one is within that margin. Signs are counted likewise. A percentage is null where the mean size is within the margin. Agreement between methods doesn't show that they're right.", "quantities": [{"quantity": "the monoclinic (P2₁/c) phase's energy over the polar phase's, in meV per formula unit", "methods_and_checks": ["DFT, from structures that the learned potential PET-MAD proposed. Each semilocal functional has its own relaxations, and any other method is a single point on those of r²SCAN+rVV10. The nearest checks against measurements follow, for r²SCAN+rVV10. The tetragonal phase's energy over the monoclinic's at 0 K, against the heats of that change in hot HfO2 and ZrO2: 28% too high on 2 values (mark 30%); the change is 98% off. This missed our marks. Whether the dopants with which one lab found a high remanent polarisation (Y, La, Sr, Ba, Nd, Sm and Er) favour polar over monoclinic HfO2, at 6.25%, more than those with a low one (Al, Ga, In, Mg, Co and Ni): 42 of 42 pairs go the right way. This met our marks. The order within either group wasn't tested. Which way HfO2's phases move with more Y, Sr, Ba, Mg or Ce, against experiment: 5 of 6 go the right way. This met our marks. The wrong one is Mg's."], "members": [{"member": "Hf0.5Zr0.5O2", "r²SCAN": -49.1, "PBEsol": -49.6, "LDA": -37.7, "HSE06": -61.3}, {"member": "HfO2", "r²SCAN": -48.8, "PBEsol": -48.0, "LDA": -37.4, "HSE06": -60.0}, {"member": "ZrO2", "r²SCAN": -41.2, "PBEsol": -42.7, "LDA": -30.5, "HSE06": -55.8}]}, {"quantity": "the tetragonal (P4₂/nmc) phase's energy over the polar phase's, in meV per formula unit", "methods_and_checks": ["DFT, from structures that the learned potential PET-MAD proposed. Each semilocal functional has its own relaxations, and any other method is a single point on those of r²SCAN+rVV10. The nearest checks against measurements follow, for r²SCAN+rVV10. The tetragonal phase's energy over the monoclinic's at 0 K, against the heats of that change in hot HfO2 and ZrO2: 28% too high on 2 values (mark 30%); the change is 98% off. This missed our marks. Whether the dopants with which one lab found a high remanent polarisation (Y, La, Sr, Ba, Nd, Sm and Er) favour polar over monoclinic HfO2, at 6.25%, more than those with a low one (Al, Ga, In, Mg, Co and Ni): 42 of 42 pairs go the right way. This met our marks. The order within either group wasn't tested. Which way HfO2's phases move with more Y, Sr, Ba, Mg or Ce, against experiment: 5 of 6 go the right way. This met our marks. The wrong one is Mg's."], "members": [{"member": "Hf0.5Zr0.5O2", "note": "Its own record lists a doubt. The cell that is listed as tetragonal is so only on average. It has distorted with the cell's own period, and only 40% of the Hf and Zr that could have eight bonds keep them. An undistorted tetragonal phase would lie higher.", "r²SCAN": -3.5, "PBEsol": -5.6, "LDA": -14.0, "HSE06": -5.7}, {"member": "HfO2", "note": "Its own record lists a doubt. The cell that is listed as tetragonal is so only on average. It has distorted with the cell's own period, and only 36% of the Hf and Zr that could have eight bonds keep them. An undistorted tetragonal phase would lie higher.", "r²SCAN": 7.3, "PBEsol": 4.8, "LDA": 0.3, "HSE06": 2.2}, {"member": "ZrO2", "r²SCAN": -6.0, "PBEsol": -8.5, "LDA": -25.2, "HSE06": -6.1}]}, {"quantity": "the polar phase's gap, in eV", "methods_and_checks": ["DFT, from structures that the learned potential PET-MAD proposed. Each semilocal functional has its own relaxations, and any other method is a single point on those of r²SCAN+rVV10. The gap counts a defect's level. The nearest checks against measurements follow. The HSE06 gap, against a film of Hf0.5Zr0.5O2: 6% too high on 1 value (mark 10%). This met our marks."], "members": [{"member": "Hf0.5Zr0.5O2", "r²SCAN+rVV10": 3.56, "r²SCAN": 3.64, "PBEsol": 3.16, "LDA": 3.13, "HSE06": 4.64}, {"member": "HfO2", "r²SCAN+rVV10": 3.54, "r²SCAN": 3.62, "PBEsol": 3.13, "LDA": 3.1, "HSE06": 4.63}, {"member": "ZrO2", "r²SCAN+rVV10": 3.51, "r²SCAN": 3.59, "PBEsol": 3.12, "LDA": 3.08, "HSE06": 4.59}], "agreement": {"margin": 0.03, "all methods": {"on_each_member's_sign": {"agree": 3, "disagree": 0}, "on_each_pair's_order": {"agree": 1, "disagree": 0, "too_close_to_tell": 2}}, "r²SCAN against r²SCAN+rVV10": {"on_each_member's_sign": {"agree": 3, "disagree": 0}, "on_each_pair's_order": {"agree": 1, "disagree": 0, "too_close_to_tell": 2}, "mean_difference": 0.08, "mean_absolute_difference_as_percent_of_the_mean_size": 2.3, "mean_absolute_difference_in_changes_between_members_as_percent_of_their_mean_size": 0.0}, "PBEsol against r²SCAN+rVV10": {"on_each_member's_sign": {"agree": 3, "disagree": 0}, "on_each_pair's_order": {"agree": 1, "disagree": 0, "too_close_to_tell": 2}, "mean_difference": -0.4, "mean_absolute_difference_as_percent_of_the_mean_size": 11.3, "mean_absolute_difference_in_changes_between_members_as_percent_of_their_mean_size": 40.0}, "LDA against r²SCAN+rVV10": {"on_each_member's_sign": {"agree": 3, "disagree": 0}, "on_each_pair's_order": {"agree": 1, "disagree": 0, "too_close_to_tell": 2}, "mean_difference": -0.433, "mean_absolute_difference_as_percent_of_the_mean_size": 12.3, "mean_absolute_difference_in_changes_between_members_as_percent_of_their_mean_size": 20.0}, "HSE06 against r²SCAN+rVV10": {"on_each_member's_sign": {"agree": 3, "disagree": 0}, "on_each_pair's_order": {"agree": 1, "disagree": 0, "too_close_to_tell": 2}, "mean_difference": 1.08, "mean_absolute_difference_as_percent_of_the_mean_size": 30.6, "mean_absolute_difference_in_changes_between_members_as_percent_of_their_mean_size": 20.0}}}, {"quantity": "the barrier to uniform reversal by the tetragonal structure, in meV per formula unit", "methods_and_checks": ["DFT, from structures that the learned potential PET-MAD proposed. Each semilocal functional has its own relaxations, and any other method is a single point on those of r²SCAN+rVV10. A barrier is its top over the starting state, so it leaves out the larger climb from any lower structure on the way. Barriers have no measured values. The nearest checks against measurements follow, for r²SCAN+rVV10. The steepest slope of a uniform reversal's energy against its polarisation, on the route where it's least, against the coercive fields along c of (111) HfO2 films with Ce, Y or Zr: 7.7 times as large on 5 values (mark 50%). This missed our marks. Films switch by nuclei and moving walls."], "members": [{"member": "Hf0.5Zr0.5O2", "r²SCAN+rVV10": 47.1, "r²SCAN": 46.7, "PBEsol": 44.5, "LDA": 40.9, "HSE06": 43.7}, {"member": "HfO2", "r²SCAN+rVV10": 60.2, "r²SCAN": 57.2, "PBEsol": 55.5, "LDA": 57.2, "HSE06": 52.1}, {"member": "ZrO2", "r²SCAN+rVV10": 32.2, "r²SCAN": 31.6, "PBEsol": 30.9, "LDA": 26.9, "HSE06": 30.3}], "agreement": {"margin": 2.0, "all methods": {"on_each_member's_sign": {"agree": 3, "disagree": 0}, "on_each_pair's_order": {"agree": 3, "disagree": 0}}, "r²SCAN against r²SCAN+rVV10": {"on_each_member's_sign": {"agree": 3, "disagree": 0}, "on_each_pair's_order": {"agree": 3, "disagree": 0}, "mean_difference": -1.33, "mean_absolute_difference_as_percent_of_the_mean_size": 2.9, "mean_absolute_difference_in_changes_between_members_as_percent_of_their_mean_size": 9.3}, "PBEsol against r²SCAN+rVV10": {"on_each_member's_sign": {"agree": 3, "disagree": 0}, "on_each_pair's_order": {"agree": 3, "disagree": 0}, "mean_difference": -2.87, "mean_absolute_difference_as_percent_of_the_mean_size": 6.2, "mean_absolute_difference_in_changes_between_members_as_percent_of_their_mean_size": 12.1}, "LDA against r²SCAN+rVV10": {"on_each_member's_sign": {"agree": 3, "disagree": 0}, "on_each_pair's_order": {"agree": 3, "disagree": 0}, "mean_difference": -4.83, "mean_absolute_difference_as_percent_of_the_mean_size": 10.4, "mean_absolute_difference_in_changes_between_members_as_percent_of_their_mean_size": 11.4}, "HSE06 against r²SCAN+rVV10": {"on_each_member's_sign": {"agree": 3, "disagree": 0}, "on_each_pair's_order": {"agree": 3, "disagree": 0}, "mean_difference": -4.47, "mean_absolute_difference_as_percent_of_the_mean_size": 9.6, "mean_absolute_difference_in_changes_between_members_as_percent_of_their_mean_size": 22.1}}}, {"quantity": "the barrier to uniform reversal across the cation planes, in meV per formula unit", "methods_and_checks": ["DFT, from structures that the learned potential PET-MAD proposed. Each semilocal functional has its own relaxations, and any other method is a single point on those of r²SCAN+rVV10. A barrier is its top over the starting state, so it leaves out the larger climb from any lower structure on the way. Barriers have no measured values. The nearest checks against measurements follow, for r²SCAN+rVV10. The steepest slope of a uniform reversal's energy against its polarisation, on the route where it's least, against the coercive fields along c of (111) HfO2 films with Ce, Y or Zr: 7.7 times as large on 5 values (mark 50%). This missed our marks. Films switch by nuclei and moving walls."], "members": [{"member": "Hf0.5Zr0.5O2", "r²SCAN+rVV10": 142.8, "r²SCAN": 152.1, "PBEsol": 143.4, "LDA": 141.3, "HSE06": 167.8}, {"member": "HfO2", "r²SCAN+rVV10": 155.7, "r²SCAN": 165.0, "PBEsol": 155.4, "LDA": 152.4, "HSE06": 179.9}, {"member": "ZrO2", "r²SCAN+rVV10": 126.9, "r²SCAN": 136.4, "PBEsol": 129.6, "LDA": 128.4, "HSE06": 154.3}], "agreement": {"margin": 2.0, "all methods": {"on_each_member's_sign": {"agree": 3, "disagree": 0}, "on_each_pair's_order": {"agree": 3, "disagree": 0}}, "r²SCAN against r²SCAN+rVV10": {"on_each_member's_sign": {"agree": 3, "disagree": 0}, "on_each_pair's_order": {"agree": 3, "disagree": 0}, "mean_difference": 9.37, "mean_absolute_difference_in_changes_between_members_as_percent_of_their_mean_size": 0.7}, "PBEsol against r²SCAN+rVV10": {"on_each_member's_sign": {"agree": 3, "disagree": 0}, "on_each_pair's_order": {"agree": 3, "disagree": 0}, "mean_difference": 1.0, "mean_absolute_difference_as_percent_of_the_mean_size": 0.8, "mean_absolute_difference_in_changes_between_members_as_percent_of_their_mean_size": 10.4}, "LDA against r²SCAN+rVV10": {"on_each_member's_sign": {"agree": 3, "disagree": 0}, "on_each_pair's_order": {"agree": 3, "disagree": 0}, "mean_difference": -1.1, "mean_absolute_difference_as_percent_of_the_mean_size": 1.5, "mean_absolute_difference_in_changes_between_members_as_percent_of_their_mean_size": 16.7}, "HSE06 against r²SCAN+rVV10": {"on_each_member's_sign": {"agree": 3, "disagree": 0}, "on_each_pair's_order": {"agree": 3, "disagree": 0}, "mean_difference": 25.5, "mean_absolute_difference_as_percent_of_the_mean_size": 18.0, "mean_absolute_difference_in_changes_between_members_as_percent_of_their_mean_size": 11.1}}}, {"quantity": "the barrier on the lowest free path found, in meV per formula unit", "methods_and_checks": ["DFT, from structures that the learned potential PET-MAD proposed. Each semilocal functional has its own relaxations, and any other method is a single point on those of r²SCAN+rVV10. A barrier is its top over the starting state, so it leaves out the larger climb from any lower structure on the way. On a free path the rows of atoms needn't reverse in step, so its barrier depends on the cell's size. The main method is r²SCAN+rVV10. The other methods have only the saddle that is highest in the main one. Barriers have no measured values. The nearest checks against measurements follow, for r²SCAN+rVV10. The steepest slope of a uniform reversal's energy against its polarisation, on the route where it's least, against the coercive fields along c of (111) HfO2 films with Ce, Y or Zr: 7.7 times as large on 5 values (mark 50%). This missed our marks. Films switch by nuclei and moving walls."], "members": [{"member": "Hf0.5Zr0.5O2", "r²SCAN+rVV10": 29.5, "r²SCAN": 32.9, "PBEsol": 30.4, "LDA": 30.1, "HSE06": 37.6}, {"member": "HfO2", "r²SCAN+rVV10": 30.5, "r²SCAN": 33.7, "PBEsol": 31.3, "LDA": 31.2, "HSE06": 37.4}, {"member": "ZrO2", "r²SCAN+rVV10": 27.6, "r²SCAN": 31.4, "PBEsol": 29.0, "LDA": 28.7}]}, {"quantity": "the polarisation that reverses by the tetragonal structure, in μC/cm²", "methods_and_checks": ["DFT, from structures that the learned potential PET-MAD proposed. Each semilocal functional has its own relaxations, and any other method is a single point on those of r²SCAN+rVV10. The nearest checks against measurements follow, for r²SCAN+rVV10. The polarisation by the tetragonal route, against spontaneous ones inferred from Y-doped HfO2 films: 12% off on 3 values (mark 20%). This met our marks. That polarisation, against √3 times the remanent one of (111) HfO2 films with Ce, Y or Zr: 2.1 times as large on 5 values (mark 20%); the changes are 46% off; 2 of 2 go the right way. This missed our marks. A remanent value counts only the part of a film that is polar and switches."], "members": [{"member": "Hf0.5Zr0.5O2", "r²SCAN+rVV10": 45.3, "r²SCAN": 44.0, "PBEsol": 46.1, "LDA": 47.8}, {"member": "HfO2", "r²SCAN+rVV10": 46.1, "r²SCAN": 44.5, "PBEsol": 46.4, "LDA": 48.6}, {"member": "ZrO2", "r²SCAN+rVV10": 44.7, "r²SCAN": 43.2, "PBEsol": 45.6, "LDA": 46.8}], "agreement": {"margin": 0.3, "all methods": {"on_each_member's_sign": {"agree": 3, "disagree": 0}, "on_each_pair's_order": {"agree": 2, "disagree": 0, "too_close_to_tell": 1}}, "r²SCAN against r²SCAN+rVV10": {"on_each_member's_sign": {"agree": 3, "disagree": 0}, "on_each_pair's_order": {"agree": 3, "disagree": 0}, "mean_difference": -1.47, "mean_absolute_difference_as_percent_of_the_mean_size": 3.2, "mean_absolute_difference_in_changes_between_members_as_percent_of_their_mean_size": 21.4}, "PBEsol against r²SCAN+rVV10": {"on_each_member's_sign": {"agree": 3, "disagree": 0}, "on_each_pair's_order": {"agree": 2, "disagree": 0, "too_close_to_tell": 1}, "mean_difference": 0.667, "mean_absolute_difference_as_percent_of_the_mean_size": 1.5, "mean_absolute_difference_in_changes_between_members_as_percent_of_their_mean_size": 42.9}, "LDA against r²SCAN+rVV10": {"on_each_member's_sign": {"agree": 3, "disagree": 0}, "on_each_pair's_order": {"agree": 3, "disagree": 0}, "mean_difference": 2.37, "mean_absolute_difference_as_percent_of_the_mean_size": 5.2, "mean_absolute_difference_in_changes_between_members_as_percent_of_their_mean_size": 28.6}}}, {"quantity": "the polarisation that reverses across the cation planes, in μC/cm²", "methods_and_checks": ["DFT, from structures that the learned potential PET-MAD proposed. Each semilocal functional has its own relaxations, and any other method is a single point on those of r²SCAN+rVV10. The nearest checks against measurements follow, for r²SCAN+rVV10. The polarisation by the tetragonal route, against spontaneous ones inferred from Y-doped HfO2 films: 12% off on 3 values (mark 20%). This met our marks. That polarisation, against √3 times the remanent one of (111) HfO2 films with Ce, Y or Zr: 2.1 times as large on 5 values (mark 20%); the changes are 46% off; 2 of 2 go the right way. This missed our marks. A remanent value counts only the part of a film that is polar and switches."], "members": [{"member": "Hf0.5Zr0.5O2", "r²SCAN+rVV10": 63.0, "r²SCAN": 63.9, "PBEsol": 62.8, "LDA": 63.0}, {"member": "HfO2", "r²SCAN+rVV10": 63.6, "r²SCAN": 64.7, "PBEsol": 63.5, "LDA": 63.4}, {"member": "ZrO2", "r²SCAN+rVV10": 62.4, "r²SCAN": 63.5, "PBEsol": 62.3, "LDA": 62.7}], "agreement": {"margin": 0.3, "all methods": {"on_each_member's_sign": {"agree": 3, "disagree": 0}, "on_each_pair's_order": {"agree": 2, "disagree": 0, "too_close_to_tell": 1}}, "r²SCAN against r²SCAN+rVV10": {"on_each_member's_sign": {"agree": 3, "disagree": 0}, "on_each_pair's_order": {"agree": 3, "disagree": 0}, "mean_difference": 1.03, "mean_absolute_difference_as_percent_of_the_mean_size": 1.6, "mean_absolute_difference_in_changes_between_members_as_percent_of_their_mean_size": 16.7}, "PBEsol against r²SCAN+rVV10": {"on_each_member's_sign": {"agree": 3, "disagree": 0}, "on_each_pair's_order": {"agree": 3, "disagree": 0}, "mean_difference": -0.133, "mean_absolute_difference_as_percent_of_the_mean_size": 0.2, "mean_absolute_difference_in_changes_between_members_as_percent_of_their_mean_size": 8.3}, "LDA against r²SCAN+rVV10": {"on_each_member's_sign": {"agree": 3, "disagree": 0}, "on_each_pair's_order": {"agree": 2, "disagree": 0, "too_close_to_tell": 1}, "mean_difference": 0.0333, "mean_absolute_difference_as_percent_of_the_mean_size": 0.3, "mean_absolute_difference_in_changes_between_members_as_percent_of_their_mean_size": 41.7}}}]}